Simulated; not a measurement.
{"material": "BaGeO₃/LaAl₀.₇₅Sc₀.₂₅O₃ on LaAl₀.₇₅Sc₀.₂₅O₃(001)", "family": "junctions of perovskite oxides", "design": {"substrate": "LaAl0.75Sc0.25O3", "face": "001", "first": "BaGeO3", "second": "LaAl0.75Sc0.25O3"}, "method": "PAW at 520 eV. Each layer is relaxed in r²SCAN as a strained bulk crystal. Its band edges are those of a dielectric-dependent hybrid, which is PBE0 with its share of exact exchange set once to the inverse of the layer's electronic permittivity in r²SCAN. r²SCAN adds the shifts from a finer k-mesh and from spin–orbit coupling. The potentials at the atoms of an r²SCAN superlattice line up the two layers, whose middles are held while the interfaces relax, and the barriers are the mean of its two interfaces'.", "check_against_measurements": {"summary": "The barrier for holes was compared with five measured junctions (Schafranek et al., 2011; Treske et al., 2015; Baniecki et al., 2017; Kim et al., 2019; Hoffmann et al., 2026), which are too few for a verdict. Two of the five are photoemission values that their authors think 0.3 and 0.4 eV too small, and two more junctions were left out since laboratories disagree. Its mean error was 0.58 eV in a value, more than the measured values' mean size of 0.34 eV, and 0.43 eV in a change between two junctions, which beats predicting no change (0.73 eV) only through one of the five. Two barriers calculated as 1.1 eV were measured as 0.16 and 0.30 eV, and one calculated as −0.54 eV as 0.15 eV. HSE06, which hadn't been chosen beforehand, did better on the same five, with 0.37 eV in a value and 0.16 eV in a change. The barrier for electrons did worse than predicting no change, with a mean error of 1.2 eV on six junctions, whose values were derived from valence offsets and gaps, or from tunnelling fits that their authors call underestimates (Kim et al., 2017 and 2019; Cho et al., 2021). Alloys and the gaps are unchecked.", "properties": {"barrier for holes": {"bar": "missed, with too few cases, an error in a change of 0.43 eV, against a bar of 0.35 and 0.73 for predicting no change, and an error in a value of 0.58 eV, against a bar of 0.17", "least_change_taken_as_resolved": "0.75 eV"}}, "failed": {"barrier for electrons": "an error in a change of 0.83 eV, against a bar of 0.13 and 0.27 for predicting no change"}}, "no_result": "A layer has next to no gap in r²SCAN, so it has no permittivity to set the hybrid by.", "run_times": ["r²SCAN relaxation of a strained layer in the DFT code, 4 runs (20 atoms): 29 to 76 s each on 16 vCPUs (AMD EPYC, Intel Xeon).", "r²SCAN bands and permittivity of a strained layer in the DFT code, with no result: 5 s on 16 vCPUs (AMD EPYC).", "r²SCAN bands and permittivity of a strained layer in the DFT code (20 atoms): 66 s on 16 vCPUs (AMD EPYC).", "r²SCAN relaxation of the superlattice (120 atoms): 169 s on 16 vCPUs (AMD EPYC)."]}